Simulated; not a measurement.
{"formula": "Ca2FeNbO6", "space_group": "P2_1/c", "property": "relaxed structure and formation energy", "method": {"name": "r²SCAN+U (U = 2.5 eV on Fe)", "program": "dft", "known_error": "On oxides and halides with a U in our tests, it missed measured formation enthalpies by 0.03 eV per atom and volumes by 1% on average. Its competing phases and elements may have used any of our builds. Put on one zero, their energies agreed within 0.13 meV per atom in nine of ten, but about one magnetic run in fifty ended in another state."}, "notes": ["A learned potential took the relaxation's first steps, and DFT finished it. No distortion of lower symmetry was looked for, except any that an order of spins or orbitals brings, so the crystal may be unstable against one.", "The hull is built from a list of measured and predicted phases of these elements, in the same method. Most of those were relaxed by a learned potential and then loosely by DFT, which in a few left the potential's cell as it was.", "The energies of the metals with a U, and of O₂, F₂ and Cl₂, each have a shift that is fitted to measured formation enthalpies.", "A label such as O1 counts that element's sites, in the structure's order.", "The formation energy is relative to fcc Ca, Fe's fitted energy, bcc Nb and O₂'s fitted energy.", "Our list of phases has no other structure of this formula, so none was compared.", "Its gap is called direct or indirect in the zone of the magnetic cell, which is twice as large as the crystal's primitive cell and folds its bands.", "In our tests on oxides, the gap in r²SCAN with a U missed measured ones by 0.5 eV on average, and was about as often too wide as too narrow.", "r²SCAN+U can choose the wrong magnetic order, or give one to a crystal that really has none."], "values": {"formation_energy_eV_per_atom": -2.944, "energy_above_hull_meV_per_atom": 0, "band_gap_eV": 2.57, "gap_is_direct": false, "least_direct_gap_eV": 2.61, "density_g_per_cm3": 4.61, "volume_Å3_per_atom": 11.69, "magnetic_order": "antiferromagnetic", "kind_of_order_is_decided_in_this_method": true, "net_moment_μB_per_formula_unit": 0.0, "dimensions_of_bonding": 3, "is_polar": false, "nearest_neighbours_Å": {"Nb–O": 1.98, "Fe–O": 2.02, "Ca–O": 2.33}, "neighbours": {"Ca": "8 O at 2.33 to 2.74 Å [2 more O at 3.16 to 3.26 Å]", "Fe": "6 O (2 at 2.02 and 4 at 2.03 Å) [FeO₆ octahedron]", "Nb": "6 O (2 at 1.98 and 4 at 1.99 Å) [NbO₆ octahedron]", "O1": "1 Nb at 1.99 Å, 1 Fe at 2.03 Å (Nb–O–Fe 151°) and 3 Ca (1 at 2.36, 1 at 2.60 and 1 at 2.70 Å)", "O2": "1 Nb at 1.99 Å, 1 Fe at 2.03 Å (Nb–O–Fe 150°) and 3 Ca (1 at 2.36, 1 at 2.58 and 1 at 2.74 Å)", "O3": "1 Nb at 1.98 Å, 1 Fe at 2.02 Å (Nb–O–Fe 151°) and 2 Ca at 2.33 and 2.42 Å"}, "shortest_distances_of_other_pairs_Å": {"Ca–Fe": 3.16, "Ca–Nb": 3.18, "Ca–Ca": 3.8, "Fe–Nb": 3.87}, "lowest_mixture_of_other_formulas": [{"formula": "Ca4Nb2O9", "space_group": "P2_1/c", "share_of_atoms": 0.75, "formation_energy_eV_per_atom": -3.332, "structure_is_from": "the Materials Project"}, {"formula": "Fe2O3", "space_group": "R-3c", "share_of_atoms": 0.25, "formation_energy_eV_per_atom": -1.703, "structure_is_from": "the Materials Project"}], "energy_above_that_mixture_meV_per_atom": -20}, "structure": {"cell": {"a": 5.425, "b": 5.569, "c": 9.439, "beta": 124.91}, "sites": [["Ca", "4e", 0.237, 0.0495, 0.7486], ["Fe", "2a", 0, 0, 0], ["Nb", "2d", 0.5, 0, 0.5], ["O", "4e", 0.1605, 0.2025, 0.4544], ["O", "4e", 0.251, 0.7084, 0.4518], ["O", "4e", 0.3416, 0.0272, 0.2521]], "relaxed_in": "r²SCAN+U (U = 2.5 eV on Fe)", "before_relaxation": {"source": "a calculated one from the Alexandria database", "space_group": "P2_1/c", "cell": {"a": 5.481, "b": 5.631, "c": 9.544, "beta": 124.85}, "sites": [["Ca", "4e", 0.2363, 0.0498, 0.7483], ["Fe", "2a", 0, 0, 0], ["Nb", "2d", 0.5, 0, 0.5], ["O", "4e", 0.1583, 0.2035, 0.4533], ["O", "4e", 0.2485, 0.7075, 0.4503], ["O", "4e", 0.3432, 0.0285, 0.2514]]}}, "notes_on_the_results": {"notes": ["Through its 8 O, Ca shares faces with 1 Fe and 1 Nb, edges with 4 Ca, 2 Fe and 2 Nb, and corners with 6 Ca, 1 Fe and 1 Nb. Through its 6 O, Fe shares faces with 2 Ca, edges with 4 Ca, and corners with 2 Ca and 6 Nb. Through its 6 O, Nb shares faces with 2 Ca, edges with 4 Ca, and corners with 2 Ca and 6 Fe.", "The relaxed crystal is itself among the listed phases, one from Alexandria.", "Occupations of the d shells' natural orbitals, out of 1 for each spin, with U = 2.5 eV on Fe: Fe, majority 1.00 × 3, 0.99 × 2 and minority 0.25 × 2, 0.10, 0.09 × 2."]}, "run_times": {"relaxation_and_ground_state": ["The learned potential PET-OMat, first guess at the structure, which DFT may not use (20 atoms): 9 s on 4 vCPUs (AMD EPYC).", "r²SCAN+U single point, 7 runs (20 atoms): from 13 s (36 k-points, light settings) to 33 s (36 k-points, spin-polarised) on 4 vCPUs (AMD EPYC), summing to 2.4 min.", "r²SCAN+U single point, 10 runs (spin-polarised): from 9 s (20 atoms, 36 k-points, light settings) to 40 s (40 atoms, 96 k-points) on 16 vCPUs (AMD EPYC), summing to 3.1 min.", "r²SCAN+U relaxation (20 atoms, 36 k-points, spin-polarised, 5 steps): 13 s on 16 vCPUs (AMD EPYC).", "r²SCAN+U single point with band energies, 2 runs (40 atoms, 96 k-points, spin-polarised): 75 s (bands at 72 k-points) and 93 s (bands at 47 k-points) on 16 vCPUs (AMD EPYC).", "Together these used 1.8 vCPU-hours."]}}